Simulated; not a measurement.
{"formula": "Li13P4N10Br3", "space_group": "Fm-3m", "property": "large polarons", "method": {"name": "r²SCAN, by Fröhlich's model and Feynman's solution of it, from the band masses, the Born charges and the vibrations at Γ", "program": "dft", "known_error": "In our tests on six simple semiconductors and halides, the electrons' coupling lay within 20% of the value that follows from measurements in five (listed by Devreese, arXiv:cond-mat/0004497) and was half of it in CuCl (whose measured phonon we took from memory), and holes, edges of d or f bands and compounds of Pb, Bi or Po weren't tested."}, "notes": ["Spin–orbit coupling is left out. Where an edge is made of the levels of Br, other than s levels, it can change that carrier's mass severalfold, and the other values change with the mass.", "Masses are in electron masses, at the polar phonons' energy from each band edge, and α is the Fröhlich coupling. The model leaves out short-range forces, which can trap a carrier whatever its α.", "The remaining notes are on the crystal's structure and ground state.", "The gap in r²SCAN is typically 20 to 30% too narrow, by our tests."], "caution": "Some of these results are doubtful; see the notes after them.", "values": {"electron_frohlich_coupling": null, "electron_polaron_binding_meV": null, "electron_polaron_mass_m_e": null, "hole_frohlich_coupling": null, "hole_polaron_binding_meV": null, "hole_polaron_mass_m_e": null, "mean_longitudinal_polar_phonon_meV": null}, "structure": {"cell": {"a": 13.992}, "sites": [["Li", "24e", 0.1417, 0, 0], ["Li", "32f", 0.3666, 0.3666, 0.3666], ["Li", "48h", 0, 0.1821, 0.1821], ["P", "32f", 0.1779, 0.1779, 0.1779], ["N", "32f", 0.1131, 0.1131, 0.1131], ["N", "48g", 0.1144, 0.25, 0.25], ["Br", "24e", 0.3154, 0, 0]], "relaxed_in": "r²SCAN", "starting_structure": "a measured one from the Crystallography Open Database"}, "ground_state": {"method": "r²SCAN", "program": "dft", "energy_above_hull_meV_per_atom": 0, "magnetic_order": "none"}, "notes_on_the_results": {"notes": ["A vibration at Γ is imaginary, at 62i cm⁻¹, so the crystal would distort. That vibration's kinetic energy is 72% Li and 27% Br.", "ε∞ is 3.58. What follows is for the undistorted crystal, and leaves out any vibration that stays imaginary with the long wave's own field. By the others, 1/ε∞ − 1/ε₀, as a mean over directions, is 0.215. The longitudinal polar modes that screen most lie between 24 and 140 meV. One mean stands for them only roughly. Of all this, only ε∞ counts as a value.", "Electrons, at Γ: the conductivity mass is 0.73, and α uses ⟨√m⟩² = 0.73. Summed over the polar modes, α is 3.03, and with a mean phonon of 55 meV the length √(ħ/2mω) is 9.7 Å. The polaron is bound by 175 meV, and its mass is 1.4. None of these numbers for the electrons counts as a value, since the crystal would distort.", "Holes, at X: the conductivity mass is 2.1, and α uses ⟨√m⟩² = 2.6. Summed over the polar modes, α is 5.75, and with a mean phonon of 55 meV the length √(ħ/2mω) is 5.1 Å. The polaron is bound by 354 meV, and its mass is 12. The polaron's binding and mass are unsure, since so strongly coupled a carrier may well trap itself and hop, which a large polaron's model doesn't describe. None of these numbers for the holes counts as a value, since the crystal would distort, and since their band is so far from a parabola that the fitted conductivity mass may be far too light."]}, "run_times": {"this_property": ["r²SCAN DFPT Γ-point phonons, permittivity and Born charges with their ground state (60 atoms, 16 k-points, further k-points of its own for the field's response): 87 s on 16 vCPUs (AMD EPYC).", "r²SCAN single point with band energies, 2 runs (60 atoms, 16 k-points): 23 s (bands at 49 k-points) and 28 s (bands at 56 k-points) on 16 vCPUs (AMD EPYC).", "Together these used 37 vCPU-minutes."]}}